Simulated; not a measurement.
{"formula": "Ba2YBiO6", "space_group": "C2/m", "property": "dielectric response", "method": {"name": "r²SCAN perturbation theory, at 0 K", "program": "dft", "known_error": "In our tests of r²SCAN on salts of Pb or Bi, without spin–orbit coupling, the static permittivity was typically 17% from the measured one and up to 68% (12 crystals), and no electronic permittivity under 10 was compared with a measurement."}, "notes": ["The indices and the reflectance, at normal incidence, hold well below the gap and above the vibrations, and the polarisability is by Clausius and Mossotti's relation. A single permittivity is a mean over directions, and the single index and the reflectance follow from the mean electronic permittivity. The principal indices are listed lowest first, and the birefringence is their spread.", "Tensors have x along a and y in the plane of a and b, and a Born tensor is that of the atom at its site's listed position, with a row for each direction of the field. An element's sites are numbered in the structure's order.", "The listed frequencies are harmonic, at Γ and transverse, with each degenerate set given once. Stability away from Γ wasn't calculated.", "The remaining notes are on the crystal's structure and ground state.", "The gap in r²SCAN is typically 20 to 30% too narrow, by our tests."], "values": {"static_permittivity": 22.9, "electronic_permittivity": 4.36, "ionic_permittivity": 18.5, "refractive_index": 2.09, "principal_refractive_indices": [2.082, 2.084, 2.098], "birefringence": 0.016, "reflectance_below_the_gap": 0.124, "electronic_polarisability_Å3_per_formula_unit": 20.0, "static_permittivity_tensor": [[21.9, 0, 1.0], [0, 25.7, 0], [1.0, 0, 21.0]], "electronic_permittivity_tensor": [[4.36, 0, -0.03], [0, 4.34, 0], [-0.03, 0, 4.38]], "born_charges_e": [{"site": "Ba", "mean": 2.69, "tensor": [[2.67, 0, -0.03], [0, 2.66, 0], [-0.12, 0, 2.73]]}, {"site": "Y", "mean": 4.48, "tensor": [[4.45, 0, -0.3], [0, 4.44, 0], [0.26, 0, 4.54]]}, {"site": "Bi", "mean": 4.85, "tensor": [[4.88, 0, 0.12], [0, 4.84, 0], [-0.13, 0, 4.82]]}, {"site": "O1", "mean": -2.45, "tensor": [[-2.92, 0, -0.66], [0, -1.88, 0], [-0.7, 0, -2.55]]}, {"site": "O2", "mean": -2.45, "tensor": [[-2.21, 0.46, 0.39], [0.45, -2.71, -0.61], [0.37, -0.59, -2.43]]}], "infrared_active_frequencies_cm-1": [97, 103, 115, 191, 206, 212, 217, 217, 237, 249, 256, 266, 546, 547, 554], "permittivity_that_each_adds": [3.98, 2.92, 2.0, 0.06, 0.04, 1.81, 2.01, 1.79, 0.13, 0.6, 0.88, 1.11, 0.41, 0.39, 0.37], "other_optical_frequencies_cm-1": [38, 46, 96, 98, 102, 149, 322, 328, 338, 522, 523, 691], "highest_polar_longitudinal_frequency_cm-1": 654}, "structure": {"cell": {"a": 10.509, "b": 6.069, "c": 6.102, "beta": 125.39}, "sites": [["Ba", "4i", 0.2494, 0, 0.7468], ["Y", "2a", 0, 0, 0], ["Bi", "2d", 0, 0.5, 0.5], ["O", "4i", 0.2578, 0, 0.2054], ["O", "8j", 0.0277, 0.2566, 0.286]], "relaxed_in": "r²SCAN", "starting_structure": "a guess, made by putting other elements into another crystal's structure, and relaxing or resizing it with learned potentials"}, "ground_state": {"method": "r²SCAN", "program": "dft", "energy_above_hull_meV_per_atom": 0, "magnetic_order": "none"}, "notes_on_the_results": {"notes": ["Of the 18.5 that the ions add to the mean permittivity, 3.98 comes from the vibration at 97 cm⁻¹ (kinetic energy 56% Ba, 21% Bi and 20% O), 2.92 from that at 103 cm⁻¹ (58% Ba, 22% Bi and 16% O) and 2.01 from that at 217 cm⁻¹ (51% Y and 47% O). The polar vibrations' mean frequency, weighted by what each adds and taken over inverse squares, is 135 cm⁻¹.", "The lowest optical vibration's kinetic energy is 100% O, and the highest one's 100% O.", "The structure's symmetry forbids piezoelectricity."]}, "run_times": {"this_property": ["r²SCAN DFPT Γ-point phonons, permittivity and Born charges with their ground state (10 atoms, 105 k-points, further k-points of its own for the field's response): 35 s on 16 vCPUs (Intel Xeon)."]}}